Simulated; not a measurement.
{"material": "amorphous SiO₂/largely crystalline HfO₂ with an oxide layer of 75% Eu and 25% La", "family": "dipole layers between amorphous silica and largely crystalline hafnia", "design": {"dopant": "Eu", "codopant": "La", "share": 25}, "added_cations_1e14_per_cm2": {"Eu": 5.44, "La": 1.81}, "method": "Learned potentials made this structure. NEP89 quenched the two films, and PET-MAD relaxed them, and then, with every mass set to 25 u, melted the middle of the stack at 5000 K, held it at 3200 K for 4.5 ps, cooled it to 1400 K in 9 ps and then to 100 K, and relaxed it. r²SCAN in VASP at 420 eV (PAW, Γ point, dipole correction) then relaxed it for up to 12 steps, towards 0.12 eV/Å. Atoms tagged 0 stayed where the potentials put them, and those tagged 2 moved as one body. A threshold shift is the vacuum step of a blank, which is the same stack with a layer of HfO₂, less this stack's. The learned potential is poor for open 4f shells, so it melted Y in place of Eu, and only the DFT relaxation tells the two apart. There Eu is trivalent, with its 4f electrons held in the core, so their levels are left out of the gap. Our DFT code has no PAW file of Eu, Gd or Yb with 4f in the core, so VASP calculated these cells. The undoped ones are our DFT code's.", "check_against_measurements": "This method missed its check: for six elements, differences between mean shifts were 0.32 V off, where 0.25 was allowed and predicting no change gives 0.44. That supports a large change's direction, and not its size. The other quantities are unchecked. No measured shift was compared for Eu.", "limits": "There is no silicon channel, gate metal or fixed charge, and the layer was put at the interface by hand. The potentials have no explicit long-range electrostatics. PET-MAD's energies favour large dipoles more than r²SCAN's do, so it probably exaggerates differences between layers. The slab's free faces can set its gap. The melt's height is fixed by an assumed volume for each oxide, which the added thickness mostly repeats.", "note": "This is one small glass. Its step scatters from glass to glass by 0.6 to 1.2 V, depending on the layer, so only the mean of many is a prediction. A state's shares are of its weight inside VASP's PAW spheres, and another division would give other shares.", "zero_of_the_shifts": "The blank only adds HfO₂ to HfO₂, which should shift nothing, yet its vacuum step lies 0.26 ± 0.05 V from that of the stack with no layer, for an unknown cause. So the zero of these shifts is unsure by about that much, and those from the blank were mostly more negative than the measured ones.", "threshold_shift_of_all_cells_V": {"mean": -0.453, "standard_error": 0.068, "cells": 128, "mean_from_the_stack_with_no_layer": -0.188}, "r2SCAN": {"vacuum_step_hafnia_less_silica_eV": -0.76, "slab_gap_eV": 4.264, "highest_filled_state_shares": {"Si": 0.0, "O": 0.94, "Hf": 0.05, "Eu": 0.01, "La": 0.0}, "lowest_empty_state_shares": {"Si": 0.03, "O": 0.2, "Hf": 0.05, "Eu": 0.47, "La": 0.24}, "threshold_shift_V": -1.034, "largest_force_left_eV_per_angstrom": 0.235, "dopants": {"Eu": {"effective_coordination_number": 5.1, "oxygen_bond_angstrom": 2.271, "share_of_its_oxygens_on_Si": 0.44, "share_of_its_oxygens_on_Hf": 0.59}, "La": {"effective_coordination_number": 4.91, "oxygen_bond_angstrom": 2.41, "share_of_its_oxygens_on_Si": 0.55, "share_of_its_oxygens_on_Hf": 0.55}}, "Si_O_Si_bridges": 40, "oxygens_on_one_Si": 16, "O_O_bonds": 0}, "structure_from_the_learned_potentials": {"cell_angstrom": [10.5, 10.5, 29.0], "elements": "Si O O Si O O Si O O O O O O O O O O O Si Si O Si O O O O Si Si O O Si O O Si Si O Si O Si Si O O O O Si Si O O O O O O O Si Si O O O Si Si Si O O Si O O O Si O O O Si O O O O Hf O O O O Hf O O O O Hf O O O O O O Hf O Hf O O Hf O O O O Hf Hf Hf Hf Hf O Hf Hf Hf Hf O Hf Hf Hf O Hf O O O O Hf O Hf O O O O O O O O O O Hf O O Hf O Hf O O O Eu Eu O O O O O Eu O O O O O La Eu La Eu O Eu", "tags": "00100110100011011001000010011011101100100111100001101101110010010111010111121121111211222212122221221222112121112122112211122111221212221122211211111111111111111111", "positions_angstrom": [[9.808, 4.388, 5.996], [6.827, 3.411, 7.789], [10.014, 3.949, 12.217], [0.954, 9.727, 6.443], [6.502, 7.398, 5.447], [4.999, 6.6, 9.775], [2.957, 4.471, 9.114], [2.878, 5.903, 8.352], [8.469, 7.845, 9.745], [0.759, 0.532, 5.457], [5.803, 4.938, 5.999], [9.678, 7.114, 7.451], [9.358, 6.863, 15.68], [2.227, 10.124, 11.084], [9.866, 4.404, 7.61], [3.146, 8.335, 9.361], [7.903, 0.544, 14.388], [4.779, 7.23, 7.284], [6.358, 0.833, 6.431], [8.837, 9.284, 10.501], [8.28, 4.0, 5.601], [10.03, 7.358, 5.888], [0.396, 3.266, 5.503], [7.738, 0.859, 7.33], [6.028, 4.273, 10.36], [0.888, 8.255, 5.762], [6.811, 3.658, 6.193], [0.615, 8.044, 12.401], [0.242, 6.448, 12.432], [4.859, 0.7, 7.147], [10.386, 4.148, 9.097], [4.661, 8.96, 11.433], [5.012, 5.921, 12.308], [3.263, 0.778, 7.581], [5.819, 3.2, 9.097], [3.344, 4.767, 10.711], [3.914, 7.117, 8.627], [10.159, 9.804, 7.465], [6.616, 10.065, 14.577], [6.037, 6.415, 6.642], [4.265, 3.652, 8.608], [9.449, 1.464, 12.286], [6.002, 1.764, 9.754], [1.491, 3.842, 9.022], [4.898, 5.342, 10.822], [0.844, 1.93, 6.308], [7.196, 6.24, 7.801], [6.655, 10.052, 5.45], [10.175, 5.834, 5.321], [1.313, 2.069, 11.171], [10.048, 5.431, 10.061], [2.39, 1.992, 6.871], [2.22, 7.803, 11.927], [2.613, 1.177, 10.774], [7.415, 8.677, 5.844], [10.177, 8.872, 11.347], [9.704, 2.892, 9.893], [3.098, 1.078, 9.194], [9.21, 0.554, 7.977], [8.287, 7.394, 8.219], [10.256, 2.496, 11.387], [6.299, 2.237, 5.586], [8.869, 8.301, 5.2], [3.132, 8.792, 10.951], [10.222, 1.77, 7.508], [10.13, 4.585, 16.513], [7.514, 9.507, 11.394], [8.827, 5.494, 16.369], [7.6, 8.695, 7.487], [9.043, 0.086, 9.539], [2.43, 9.941, 7.111], [9.654, 5.48, 11.666], [0.425, 8.774, 13.83], [6.316, 5.932, 20.132], [2.264, 3.903, 14.49], [6.321, 9.113, 23.789], [5.62, 4.498, 16.029], [2.847, 0.331, 20.189], [2.823, 9.116, 23.791], [6.362, 2.736, 19.441], [1.57, 1.334, 15.068], [0.494, 7.964, 15.887], [3.006, 5.393, 20.05], [4.568, 6.71, 21.786], [4.908, 8.275, 18.273], [7.89, 8.529, 18.801], [4.566, 2.712, 23.363], [9.819, 6.674, 23.748], [1.07, 9.435, 21.977], [2.819, 3.861, 23.8], [7.634, 4.72, 15.501], [6.317, 1.419, 23.733], [9.835, 2.701, 19.543], [2.82, 0.05, 22.257], [1.062, 1.464, 21.778], [6.322, 0.05, 22.261], [4.565, 1.46, 21.777], [2.297, 8.811, 16.78], [9.821, 0.054, 22.263], [9.821, 9.118, 23.795], [9.732, 5.712, 20.138], [4.57, 9.433, 21.972], [8.07, 1.463, 21.781], [4.571, 7.966, 23.367], [1.11, 1.783, 19.558], [4.501, 6.733, 19.644], [1.067, 2.712, 23.368], [0.861, 3.181, 15.779], [6.314, 3.861, 23.79], [2.901, 9.656, 18.5], [8.125, 1.747, 19.705], [8.086, 6.622, 19.511], [8.072, 7.966, 23.368], [6.74, 8.559, 13.995], [6.318, 5.301, 22.266], [2.818, 5.302, 22.273], [6.335, 9.798, 18.116], [4.594, 5.829, 15.057], [1.07, 7.968, 23.372], [9.818, 1.422, 23.738], [10.498, 7.905, 18.103], [1.07, 0.178, 18.339], [8.04, 0.567, 18.048], [9.82, 5.304, 22.274], [8.073, 6.712, 21.785], [3.087, 4.158, 18.181], [9.705, 0.168, 20.125], [6.282, 0.179, 20.102], [8.07, 4.186, 21.98], [8.074, 9.435, 21.975], [3.028, 2.795, 19.695], [2.82, 6.673, 23.744], [4.712, 5.567, 17.886], [2.816, 1.419, 23.728], [1.069, 4.188, 21.985], [6.323, 6.67, 23.738], [9.672, 9.735, 18.251], [2.071, 5.78, 17.565], [4.565, 4.183, 21.975], [8.068, 2.715, 23.367], [9.817, 3.863, 23.8], [4.731, 1.651, 19.74], [2.798, 8.017, 19.632], [1.066, 6.715, 21.79], [3.802, 1.587, 11.782], [2.931, 5.689, 13.5], [6.629, 7.537, 12.223], [1.503, 2.903, 17.704], [4.51, 0.422, 18.131], [9.683, 2.483, 14.973], [5.676, 3.221, 14.52], [8.014, 5.748, 17.762], [5.702, 0.429, 11.436], [5.464, 0.371, 13.686], [8.176, 5.92, 12.067], [9.995, 9.717, 16.222], [4.228, 3.224, 16.788], [2.024, 6.923, 14.934], [3.74, 1.847, 14.5], [3.576, 7.072, 16.522], [7.925, 2.992, 13.78], [1.106, 6.575, 19.437], [6.191, 9.922, 16.149], [10.135, 0.403, 14.343]]}, "structure_after_r2SCAN": {"cell_angstrom": [10.5, 10.5, 29.0], "elements": "Si O O Si O O Si O O O O O O O O O O O Si Si O Si O O O O Si Si O O Si O O Si Si O Si O Si Si O O O O Si Si O O O O O O O Si Si O O O Si Si Si O O Si O O O Si O O O Si O O O O Hf O O O O Hf O O O O Hf O O O O O O Hf O Hf O O Hf O O O O Hf Hf Hf Hf Hf O Hf Hf Hf Hf O Hf Hf Hf O Hf O O O O Hf O Hf O O O O O O O O O O Hf O O Hf O Hf O O O Eu Eu O O O O O Eu O O O O O La Eu La Eu O Eu", "tags": "00100110100011011001000010011011101100100111100001101101110010010111010111121121111211222212122221221222112121112122112211122111221212221122211211111111111111111111", "positions_angstrom": [[9.808, 4.388, 5.996], [6.827, 3.411, 7.789], [10.311, 3.968, 12.163], [0.954, 9.727, 6.443], [6.502, 7.398, 5.447], [5.01, 6.592, 9.743], [2.971, 4.476, 9.116], [2.878, 5.903, 8.352], [8.467, 7.831, 9.75], [0.759, 0.532, 5.457], [5.803, 4.938, 5.999], [9.678, 7.114, 7.451], [9.662, 6.992, 15.459], [2.374, 10.149, 11.13], [9.866, 4.404, 7.61], [3.21, 8.388, 9.317], [7.962, 0.609, 14.154], [4.779, 7.23, 7.284], [6.358, 0.833, 6.431], [8.934, 9.266, 10.481], [8.28, 4.0, 5.601], [10.03, 7.358, 5.888], [0.396, 3.266, 5.503], [7.738, 0.859, 7.33], [6.078, 4.276, 10.306], [0.888, 8.255, 5.762], [6.811, 3.658, 6.193], [0.772, 8.072, 12.299], [0.372, 6.487, 12.399], [4.859, 0.7, 7.147], [10.429, 4.183, 9.075], [4.799, 8.959, 11.368], [5.135, 5.902, 12.249], [3.263, 0.778, 7.581], [5.823, 3.189, 9.076], [3.383, 4.777, 10.705], [3.914, 7.117, 8.627], [10.159, 9.804, 7.465], [6.727, 10.123, 14.516], [6.037, 6.415, 6.642], [4.265, 3.652, 8.608], [9.493, 1.523, 12.156], [6.028, 1.755, 9.717], [1.52, 3.837, 8.982], [4.953, 5.336, 10.777], [0.844, 1.93, 6.308], [7.196, 6.24, 7.801], [6.655, 10.052, 5.45], [10.175, 5.834, 5.321], [1.41, 2.06, 11.103], [10.145, 5.478, 10.034], [2.39, 1.992, 6.871], [2.353, 7.783, 11.813], [2.738, 1.197, 10.776], [7.415, 8.677, 5.844], [10.336, 8.844, 11.201], [9.747, 2.934, 9.864], [3.146, 1.07, 9.183], [9.21, 0.554, 7.977], [8.287, 7.394, 8.219], [10.379, 2.524, 11.314], [6.299, 2.237, 5.586], [8.869, 8.301, 5.2], [3.265, 8.82, 10.908], [10.222, 1.77, 7.508], [10.305, 4.712, 16.384], [7.689, 9.477, 11.468], [9.049, 5.678, 16.182], [7.6, 8.695, 7.487], [9.053, 0.082, 9.529], [2.43, 9.941, 7.111], [9.834, 5.468, 11.654], [0.614, 8.857, 13.687], [6.611, 6.08, 19.936], [2.4, 3.961, 14.479], [6.62, 9.348, 23.567], [5.853, 4.59, 15.911], [3.122, 0.539, 19.987], [3.122, 9.35, 23.569], [6.648, 2.909, 19.18], [1.698, 1.433, 14.983], [0.777, 8.115, 15.757], [3.306, 5.562, 19.832], [4.867, 6.945, 21.564], [5.323, 8.39, 18.163], [8.227, 8.733, 18.685], [4.865, 2.947, 23.141], [10.119, 6.909, 23.526], [1.369, 9.669, 21.756], [3.119, 4.095, 23.578], [7.829, 4.911, 15.339], [6.616, 1.654, 23.512], [10.112, 2.903, 19.329], [3.119, 0.284, 22.035], [1.361, 1.699, 21.556], [6.621, 0.285, 22.039], [4.865, 1.694, 21.555], [2.585, 9.045, 16.587], [10.12, 0.289, 22.042], [10.12, 9.352, 23.573], [9.985, 5.899, 19.944], [4.87, 9.667, 21.75], [8.369, 1.698, 21.559], [4.871, 8.201, 23.145], [1.371, 1.962, 19.378], [4.814, 6.875, 19.444], [1.366, 2.947, 23.146], [0.974, 3.257, 15.682], [6.614, 4.096, 23.568], [3.155, 9.852, 18.326], [8.414, 1.949, 19.491], [8.359, 6.812, 19.332], [8.372, 8.201, 23.146], [6.821, 8.581, 14.009], [6.617, 5.535, 22.045], [3.118, 5.536, 22.051], [6.644, 9.951, 18.032], [4.806, 5.837, 14.886], [1.37, 8.203, 23.151], [10.117, 1.656, 23.516], [10.783, 8.102, 17.876], [1.348, 0.364, 18.152], [8.336, 0.736, 17.868], [10.119, 5.539, 22.052], [8.372, 6.947, 21.564], [3.327, 4.341, 17.979], [10.025, 0.405, 19.926], [6.58, 0.41, 19.917], [8.37, 4.421, 21.758], [8.373, 9.67, 21.753], [3.31, 2.982, 19.49], [3.119, 6.908, 23.522], [5.0, 5.691, 17.682], [3.115, 1.654, 23.506], [1.368, 4.422, 21.764], [6.622, 6.905, 23.516], [9.95, 9.925, 18.066], [2.384, 5.979, 17.309], [4.864, 4.418, 21.753], [8.367, 2.949, 23.146], [10.116, 4.098, 23.578], [5.004, 1.859, 19.515], [3.14, 8.191, 19.4], [1.365, 6.95, 21.568], [3.924, 1.656, 11.755], [3.04, 5.708, 13.373], [6.813, 7.461, 12.245], [1.737, 3.085, 17.558], [4.788, 0.553, 17.977], [9.784, 2.577, 14.883], [5.891, 3.276, 14.428], [8.256, 6.016, 17.561], [5.874, 0.436, 11.473], [5.46, 0.337, 13.722], [8.331, 5.751, 12.111], [10.209, 9.842, 16.066], [4.495, 3.298, 16.705], [2.294, 7.13, 14.769], [3.899, 1.899, 14.568], [3.973, 7.332, 16.291], [8.069, 3.134, 13.647], [1.387, 6.75, 19.209], [6.424, 10.029, 16.096], [10.262, 0.49, 14.162]]}, "run_times": ["melt and quench of 2 cells with the learned potential PET-MAD, 64 runs (164 atoms): 1,841 to 7,386 s each on 4 vCPUs (AMD EPYC, Intel Xeon).", "r²SCAN relaxation in VASP, 128 runs (164 atoms): 1,684 to 7,032 s each on 16 vCPUs (AMD EPYC, Intel Xeon).", "HSE06 single point in VASP, 4 runs (164 atoms): 1,469 to 5,395 s each on 16 vCPUs (AMD EPYC, Intel Xeon)."]}